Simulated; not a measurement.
{"formula": "Ba2GaNbO6", "space_group": "Fm-3m", "property": "point defect", "of": {"defect": "Ti on Nb's site"}, "method": {"name": "HSE06 supercell at one k-point, with the atoms held where r²SCAN left them after a search in PBEsol, and corrected for its size", "program": "VASP 6.6.1, with our DFT code for the band gap and the permittivities, and pydefect 0.10.1 for the correction"}, "notes": ["VASP then ran HSE06 on five of the defect's structures and on the perfect cell, with the atoms held. Those are the states that were stable in r²SCAN or might become so, with any other spin that lay lowest in PBEsol but that neither of the two could hold, and the hybrid hasn't tested any other charge. The valence-band top is the perfect cell's highest level, moved by r²SCAN's step from its k-point to the true top, and the gap of 4.8 eV is HSE06's by our DFT code.", "This Ti has no valence electron left to give once the defect's charge is −1, so at +1 the further holes are on the host's atoms. Only the nearest neighbours are listed, so longer bonds may be left out.", "In such a compound of Nb, HSE06's gap may be too wide as well as too narrow, and the levels' depths err with it.", "The remaining notes are on the crystal's structure and ground state.", "In a wide-gap oxide of Ti, V, Nb, Ta, Mo or W, the gap in r²SCAN is typically 0 to 15% below the measured edge of absorption, by our tests."], "caution": "Some of these results are doubtful; see the notes after them.", "structure": {"cell": {"a": 8.064}, "sites": [["Ba", "8c", 0.25, 0.25, 0.25], ["Ga", "4a", 0, 0, 0], ["Nb", "4b", 0.5, 0.5, 0.5], ["O", "24e", 0.2516, 0, 0]], "relaxed_in": "r²SCAN", "starting_structure": "a calculated one from the Alexandria database"}, "values": {"host_band_gap_eV": 4.81, "stable_charges": [1, -1], "further_charges_may_be_stable": true, "transition_levels": [{"charges": "+1/-1", "above_valence_band_eV": 0.87, "below_conduction_band_eV": 3.94}]}, "ground_state": {"method": "r²SCAN", "program": "our DFT code", "energy_above_hull_meV_per_atom": 0, "magnetic_order": "none"}, "notes_on_the_results": {"notes": ["Charges from +3 to −1 were calculated, in a supercell of 60 atoms whose images lie 9.9 Å apart. There, at one mean-value k-point, away from Γ, VASP relaxed 16 defect structures with PBEsol, and then, with r²SCAN, the best at each charge that the defect held. A relaxation stops, often at its first step in the second functional, once it is predicted to gain under 4 meV more in the first or 8 meV in the second, and that gain is counted. One that runs out of steps may have up to 50 meV left. The size correction (after Kumagai and Oba) uses a static permittivity of 33.", "A charge of +2 isn't counted, since its last carriers may belong to the host, and stay near the defect only in so small a cell. But it may be a real state of the defect.", "As the Fermi level rises through the gap, the defect's charge seems to go from +2 to +1, then −1. (+2/+1) isn't settled, and came out 0.12 eV above the valence-band top and 4.69 eV below the conduction-band bottom. (+1/−1) lies 0.87 eV above the valence-band top and 3.94 eV below the conduction-band bottom. It takes more than one electron at once (negative U), and there the charge 0 lies 0.18 eV higher.", "Counting from the valence-band top, the study from r²SCAN's energies, in the same gap, has (+1/0) at 0.60 eV; (0/−1) at 0.88 eV.", "At a charge of −1, it has 6 O at 1.98 to 2.01 Å, where Nb had 6 O at 2.00 Å. At a charge of +1, it has 6 O at 1.84 to 2.01 Å, where Nb had 6 O at 2.00 Å, and lies 0.3 Å off the site, and one O atom has moved 0.8 Å off its site, and two O have formed a bond of 1.54 Å. At a charge of +2, with one unpaired electron and 42% of the atoms' spin on one O, it has 6 O at 1.82 to 2.02 Å, where Nb had 6 O at 2.00 Å, and lies 0.4 Å off the site, and one O atom has moved 0.8 Å off its site, and two O have formed a bond of 1.50 Å.", "At a charge of +2, HSE06 leaves a force of 2.2 eV/Å, net of any in the perfect cell, on an atom, so that state might gain up to some tenths of an eV by relaxing.", "Where Ti has a partly filled d or f shell, its levels are less sure, since its structures and spins come from semilocal functionals, and a hybrid too can misplace such a shell. That near the valence-band top, and at so high a charge, (+2/+1) may not lie in the gap at all, given the error of the correction for the cell's size."], "on_the_method": {"known_error": "Only two deep acceptors' levels were checked, which were 0.06 and 0.13 eV deeper than measured."}}, "run_times": {"this_property": ["Our DFT code, r²SCAN single point (10 atoms, 4×4×4 k-mesh): 5 s on 4 vCPUs (Intel Xeon).", "Our DFT code, HSE06 single point with band energies (10 atoms, 4×4×4 k-mesh, bands at 1 k-point): 11 s on 16 vCPUs (AMD EPYC).", "Our DFT code, r²SCAN single point with band energies (10 atoms, 5×5×5 k-mesh, bands at 4 k-points): 5 s on 4 vCPUs (Intel Xeon).", "Our DFT code, r²SCAN DFPT Γ-point phonons, permittivity and Born charges with their ground state (10 atoms, 4×4×4 k-mesh, further k-points of its own for the field's response): 54 s on 4 vCPUs (Intel Xeon).", "pydefect, finite-size charge corrections, 25 runs: 2 to 4 s each on 4 vCPUs, summing to 61 s.", "Its runs, timed or not, include those on the perfect crystal, and the semilocal search for the defect's structures."]}}